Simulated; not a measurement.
{"formula": "Ni2PdTe2", "space_group": "C2/c", "property": "optical response and colour of a metal", "method": {"name": "r²SCAN", "program": "dft", "known_error": "In our tests on 21 metals, its reflectance near 633 nm missed the measured one by 4 percentage points in the median, but by 19 to 28 in copper, TiN and AuAl₂, and in an earlier test by 38 in VN."}, "notes": ["The spectrum is that of independent particles, without local fields or spin–orbit coupling. The free electrons' damping isn't calculated, but taken as 0.1 eV. The transitions between bands are smeared by 0.1 eV, and their lifetimes, which would smooth peaks and dips, are left out.", "A reflectance is a flat surface's at normal incidence, and the colour is that of its mirror reflection in daylight. They and ε are means over polarisations. The film is free-standing and has that mean ε, and the sunlight is AM1.5G. The sphere is far smaller than the wavelength, and a value for a range is a mean over photon energy.", "The lowest plasmon is taken as the first energy at which ε₁ rises through zero with an ε₂ under 2, or under 5 if that zero is sharp. The strongest peak of energy loss can lie far higher. Over 8 eV ε₁ often grazes zero, so the plasmon can be many eV wide, and another zero could have counted. Its energy hasn't been tested against measurement.", "The remaining notes are on the crystal's structure and ground state.", "The crystal's structure is within 0.1 Å of space group Ibam."], "caution": "The crystal's structure or ground state is in some doubt; see the notes after the results.", "structure": {"cell": {"a": 8.377, "b": 10.272, "c": 5.517, "beta": 131.05}, "sites": [["Ni", "8f", 0.1801, 0.1135, 0.1821], ["Pd", "4e", 0, 0.5004, 0.25], ["Te", "8f", 0.2126, 0.1432, 0.7125]], "relaxed_in": "r²SCAN", "starting_structure": "a calculated one from the Alexandria database"}, "values": {"unscreened_plasma_energy_of_free_electrons_eV": 4.35, "least_unscreened_plasma_energy_over_polarisations_eV": 3.11, "polarisation_of_plasmon_and_onset": "in the direction in which the crystal conducts best", "lowest_plasmon_eV": 17.36, "interband_onset_eV": null, "reflectance_percent": {"450 nm": 45, "550 nm": 52, "633 nm": 60, "650 nm": 61}, "permittivity_at_633_nm": {"ε1": -6.4, "ε2": 15}, "interband_ε2": {"0.5 eV": 78, "0.75 eV": 36, "1 eV": 29, "1.25 eV": 28, "1.5 eV": 22, "2 eV": 14, "3 eV": 9.8, "5 eV": 6.9}, "plasmonic_quality_−ε1/ε2_at_633_nm": 0.43, "colour_CIELAB": {"L*": 78, "a*": 4, "b*": 8, "C*": 9}, "sunlight_absorbed_by_an_opaque_piece_percent": 38, "daylight_through_a_10_nm_film_percent": 34, "width_of_hyperbolic_range_eV": 0.0, "absorption_of_a_small_sphere_in_water_um2_per_um3": {"400 to 700 nm": 22, "700 to 1350 nm": 5.1}, "mean_interband_ε2_from_800_to_2500_nm": 34}, "ground_state": {"method": "r²SCAN", "program": "dft", "energy_above_hull_meV_per_atom": 117, "magnetic_order": "none"}, "notes_on_the_results": {"notes": ["The free electrons' plasma energy is 4.35 eV (5.0 along c, 4.7 along b and 3.1 perpendicular to the bc plane). The plasmon is given for light polarised in the direction in which the crystal conducts best. That polarisation's ε₁ first rises through zero at 4.40 eV, but with an ε₂ of 7.2 that is too damped to count as a plasmon. The lowest zero that is sharp, or has little loss, is the plasmon at 17.36 eV.", "For light polarised in the direction in which the crystal conducts best, the ε₂ of the transitions between bands is already over 1 at 0.3 eV, the lowest energy that is looked at, so no onset is given. A clear window, in which it stays under 1 just above the plasmon, is looked for only where the plasmon lies under 5 eV.", "At 633 nm, depending on the polarisation, the reflectance runs from 57 to 62%, a contrast of 5 points.", "The absorption of a small sphere of it in water has no strong, clear peak between 0.5 and 5 eV, but rises to 67 μm² per μm³ by 5 eV. The sphere's plasmon needs ε₁ near −3.5 and a small ε₂.", "From 3.15 eV to 4.39 eV, ε₁ is negative for one polarisation and positive for another, and that is the widest of several such stretches. But to count as hyperbolic it has to be larger in size than ε₂ in both, and no such range is 0.05 eV wide. Within that stretch it comes nearest at 3.63 eV, where ε is −1.0 + 8.0i along c and 1.1 + 8.9i perpendicular to the bc plane.", "The remaining notes are on the crystal's structure and ground state.", "Another structure of this formula, one built by analogy in space group I4/mmm, lies 54 meV per atom below the crystal."]}, "run_times": {"this_property": ["r²SCAN single point with independent-particle optics (10 atoms, 392 k-points, 171 bands, k·p interpolation between the k-points): 2.4 min on 16 vCPUs (Intel Xeon)."]}}